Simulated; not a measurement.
{"formula": "CuAlTeSe", "space_group": "Cc", "property": "point defect", "of": {"defect": "Te on Se's site"}, "method": {"name": "DD-RSH-CAM supercell at one k-point, with the atoms held where r²SCAN left them after a search in PBEsol, and corrected for its size", "program": "VASP 6.6.1, with our DFT code for the band gap and the permittivities, and pydefect 0.10.1 for the correction"}, "notes": ["Charges from +2 to −2 were calculated, in a supercell of 48 atoms whose images lie 10.8 Å apart. There, at one mean-value k-point, away from Γ, VASP relaxed 17 defect structures with PBEsol, and then, with r²SCAN, the best at each charge that the defect held. A relaxation stops, often at its first step in the second functional, once it is predicted to gain under 4 meV more in the first or 8 meV in the second, and that gain is counted. One that runs out of steps may have up to 50 meV left. The size correction (after Kumagai and Oba) uses a static permittivity of 9.6 to 9.9 by axis.", "An electron that might trap itself beside it wasn't sought. Only the nearest neighbours are listed, so longer bonds may be left out.", "The remaining notes are on the crystal's structure and ground state.", "r²SCAN puts Cu's and Ag's filled d levels too high, so such a compound's gap is typically 0.6 to 1.1 eV too narrow, and can close."], "caution": "Some of these results are doubtful; see the notes after them.", "structure": {"cell": {"a": 8.228, "b": 8.225, "c": 7.037, "beta": 124.99}, "sites": [["Cu", "4a", 0, 0.1375, 0], ["Al", "4a", 0.0245, 0.3869, 0.499], ["Te", "4a", 0.1355, 0.1218, 0.7498], ["Se", "4a", 0.1385, 0.3758, 0.2491]], "relaxed_in": "r²SCAN", "starting_structure": "a calculated one from the Open Quantum Materials Database"}, "values": {"host_band_gap_eV": 2.72, "stable_charges": [0], "transition_levels": []}, "ground_state": {"method": "r²SCAN", "program": "our DFT code", "energy_above_hull_meV_per_atom": 16, "magnetic_order": "none"}, "notes_on_the_results": {"notes": ["VASP then ran DD-RSH-CAM on three of the defect's structures and on the perfect cell, with the atoms held. Those are the states that were stable in r²SCAN or might become so, and the hybrid hasn't tested any other charge. The valence-band top is the perfect cell's highest level, moved by r²SCAN's step from its k-point to the true top, and the gap of 2.7 eV is DD-RSH-CAM's by our DFT code. These values leave out spin–orbit coupling, which narrows the ground state's gap by 0.05 eV. DD-RSH-CAM's share of exact exchange falls from 100% at short range to 13% at long range, which is the inverse of the crystal's electronic permittivity, and is half way between at 0.4 Å. In our tests DD-RSH-CAM gives Cu₂O its measured gap, but makes those of CuCl, CuBr and CuI 0.5 to 0.8 eV too wide.", "The defect is neutral at every Fermi level, with no level found in the gap. No positive state was found to be stable in the gap. No negative state was found to be stable in the gap (though the crossing (0/−2) lies only 0.06 eV inside the conduction band).", "Counting from the valence-band top, the study from r²SCAN's energies, in HSE06's gap of 2.2 eV, has no level in the gap.", "At a charge of 0, it has 2 Cu at 2.55 Å and 2 Al at 2.59 Å, where Se had 2 Al at 2.43 Å and 2 Cu at 2.44 Å.", "At a charge of −2 at least one starting structure didn't settle, or rearranged the whole cell, and is left out."], "on_the_method": {"known_error": "This sort of defect wasn't checked systematically, but donors' levels deeper than 0.1 eV were 0.4 eV from measured ones on average, and anion vacancies' 0.2 eV."}}, "run_times": {"this_property": ["Our DFT code, r²SCAN DFPT permittivity and Born charges with their ground state (8 atoms, 75 k-points, 320-point k-mesh for the density and further k-points of its own for the field's response): 65 s on 16 vCPUs (AMD EPYC).", "Our DFT code, RPA@r²SCAN dielectric matrix at one q-point with its ground state (8 atoms, 4 k-points, 814 empty bands, 150 eV screening cutoff): 33 s on 16 vCPUs (Intel Xeon).", "Our DFT code, DD-RSH-CAM single point (8 atoms, 60 k-points): 2.3 min on 16 vCPUs (Intel Xeon).", "Our DFT code, DD-RSH-CAM's screened stand-in single point with band energies (8 atoms, 60 k-points, bands at 3 k-points): 4.9 min on 16 vCPUs (Intel Xeon).", "Our DFT code, r²SCAN single point (8 atoms, 60 k-points): 10 s on 4 vCPUs (Intel Xeon).", "Our DFT code, HSE06 single point with band energies (8 atoms, 60 k-points, bands at 3 k-points): 89 s on 16 vCPUs (Intel Xeon).", "Our DFT code, r²SCAN single point with band energies (8 atoms, 100 k-points, bands at 4 k-points): 20 s on 4 vCPUs (Intel Xeon).", "Our DFT code, r²SCAN DFPT Γ-point phonons, permittivity and Born charges with their ground state (8 atoms, 75 k-points, 320-point k-mesh for the density and further k-points of its own for the field's response): 83 s on 16 vCPUs (AMD EPYC).", "pydefect, finite-size charge corrections, 17 runs: 2 to 3 s each on 4 vCPUs, summing to 41 s.", "Its runs, timed or not, include those on the perfect crystal, and the semilocal search for the defect's structures."]}}